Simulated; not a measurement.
{"formula": "Ag3NbSe2S2", "space_group": "Cmm2", "property": "Pockels effect", "method": {"name": "r²SCAN perturbation theory for χ⁽²⁾, the Raman tensors and the Born charges, and r²SCAN+rVV10 finite displacements for the vibrations at Γ, in a clamped cell at 0 K and at low optical frequency", "program": "The DFT code, with our own scripts for combining those by Veithen, Gonze and Ghosez's formula", "known_error": "In our tests on ten bulk crystals with gaps over 1.5 eV in r²SCAN, a main entry was typically 16% from the measured one and 0.6 to 1.3 times it, but three or four times off against films of AlN and GaN, and other entries were rougher."}, "notes": ["r is in Voigt's notation, with x, y and z along a, b and c. Symmetry gives the entries that aren't listed, and all change sign in the inverted crystal.", "Each largest value is over all polarisations of the light and directions of the field. The field's sense, which isn't given, is the one that makes r positive, and its parts' signs follow that.", "A field E changes the refractive index n by −n³rE/2.", "The remaining notes are on the crystal's structure and ground state.", "r²SCAN+rVV10 puts Cu's and Ag's filled d levels too high, so such a compound's gap is typically 0.6 to 1.1 eV too narrow, and can close."], "structure": {"cell": {"a": 8.347, "b": 8.773, "c": 6.051}, "sites": [["Ag", "2a", 0, 0, 0], ["Ag", "4c", 0.25, 0.25, 0.4981], ["Nb", "2a", 0, 0, 0.4995], ["Se", "4d", 0.2452, 0, 0.7348], ["S", "4e", 0, 0.2163, 0.2748]], "relaxed_in": "r²SCAN+rVV10", "starting_structure": "a calculated one from the Open Quantum Materials Database"}, "values": {"largest_r_pm_per_V": 0.76, "largest_n3r_pm_per_V": 8.85, "largest_n3r_over_the_permittivity_along_the_field_pm_per_V": 1.61, "of_the_largest_r": {"light_polarised": "along c", "field": "along c", "electrons_part_pm_per_V": 0.92, "ions_part_pm_per_V": -0.16, "clamped_permittivity_along_the_field": 5.51, "vibrations_that_give_most": [{"frequency_cm-1": 386, "part_pm_per_V": -0.45, "kinetic_energy": "79% on S and 20% on Nb"}, {"frequency_cm-1": 249, "part_pm_per_V": 0.43, "kinetic_energy": "53% on Se, 23% on S and 20% on Nb"}, {"frequency_cm-1": 277, "part_pm_per_V": -0.21, "kinetic_energy": "78% on S and 12% on Nb"}]}, "r_pm_per_V": {"r33": 0.76, "r51": -0.62, "r23": 0.43, "r13": -0.34, "r42": 0.26}, "electrons_parts_pm_per_V": {"r33": 0.92, "r51": -0.69, "r23": 0.46, "r13": -0.69, "r42": 0.47}, "ions_parts_pm_per_V": {"r33": -0.16, "r51": 0.07, "r23": -0.02, "r13": 0.35, "r42": -0.2}, "refractive_indices_for_light_polarised": {"along a": 2.272, "along b": 2.295, "along c": 2.269}}, "ground_state": {"method": "r²SCAN+rVV10", "program": "dft", "energy_above_hull_meV_per_atom": 60, "magnetic_order": "none"}, "notes_on_the_results": {"notes": ["The electrons' response keeps r²SCAN's own gap, which is about 1.7 eV on its k-mesh, though a mesh can miss the band edges. The cell is clamped, as above its acoustic resonances, so the part that a piezoelectric strain adds is left out.", "The product n³r is largest for about the same light and field as r.", "The ratio of n³r to the clamped permittivity along the field is largest for about the same light and field as r."]}, "run_times": {"this_property": ["r²SCAN DFPT Raman tensors and χ⁽²⁾ with their ground state (8 atoms, 4×4×4 k-mesh, 6×6×6 k-mesh for the density and further k-points of its own for the field's response): 86 s on 16 vCPUs (AMD EPYC).", "r²SCAN+rVV10 finite-difference Γ-point phonons with their ground state (8 atoms, 105 k-points): 76 s on 16 vCPUs (AMD EPYC).", "r²SCAN DFPT permittivity and Born charges with their ground state (8 atoms, 105 k-points, further k-points of its own for the field's response): 22 s on 16 vCPUs (AMD EPYC).", "Together these used 49 vCPU-minutes."]}}